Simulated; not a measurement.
{"formula": "La7CoCl12", "space_group": "R-3", "property": "relaxed structure and formation energy", "method": {"name": "r²SCAN+rVV10", "program": "dft"}, "notes": ["A learned potential took the relaxation's first steps, and DFT finished it. No distortion of lower symmetry was looked for, except any that an order of spins or orbitals brings, so the crystal may be unstable against one.", "The hull is built from a list of measured and predicted phases of these elements, in the same method. Most of those were relaxed by a learned potential and then loosely by DFT, which in a few left the potential's cell as it was.", "In our tests the cohesive energies of 22 transition metals missed by 0.4 eV per atom on average, and a compound carries its elements' errors in proportion.", "A label such as La1 counts that element's sites, in the structure's order.", "Our list of phases has no other structure of this formula, so none was compared."], "caution": "Some of these results are doubtful; see the notes after them.", "structure": {"cell": {"a": 14.703, "c": 10.62}, "sites": [["La", "3a", 0, 0, 0], ["La", "18f", 0.0333, 0.1675, 0.3525], ["Co", "3b", 0, 0, 0.5], ["Cl", "18f", 0.0214, 0.5771, 0.1561], ["Cl", "18f", 0.0361, 0.1656, 0.8356]], "relaxed_in": "r²SCAN+rVV10", "before_relaxation": {"source": "a calculated one from the Alexandria database", "space_group": "R-3", "cell": {"a": 14.994, "c": 10.801}, "sites": [["La", "3a", 0, 0, 0], ["La", "18f", 0.0313, 0.1656, 0.3554], ["Co", "3b", 0, 0, 0.5], ["Cl", "18f", 0.0258, 0.5785, 0.1499], ["Cl", "18f", 0.0334, 0.1583, 0.832]]}}, "values": {"formation_energy_eV_per_atom": -2.261, "energy_above_hull_meV_per_atom": 109, "cohesive_energy_eV_per_atom": 4.78, "band_gap_eV": 0.28, "gap_is_direct": false, "least_direct_gap_eV": 0.3, "density_g_per_cm3": 3.65, "volume_Å3_per_atom": 33.14, "magnetic_order": "none", "dimensions_of_bonding": 3, "is_polar": false, "nearest_neighbours_Å": {"La–Co": 2.75, "La–Cl": 2.82}, "neighbours": {"La1": "6 Cl at 2.82 Å [LaCl₆ octahedron, angles 86 to 94°]", "La2": "1 Co at 2.75 Å and 5 Cl at 2.86 to 3.03 Å", "Co": "6 La at 2.75 Å [octahedron]", "Cl1": "3 La (1 at 2.86, 1 at 2.91 and 1 at 3.03 Å)", "Cl2": "3 La (1 at 2.82, 1 at 2.97 and 1 at 3.03 Å)"}, "shortest_distances_of_other_pairs_Å": {"La–La": 3.86}, "lowest_mixture_of_other_formulas": [{"formula": "La6CoCl11", "space_group": "C2/m", "share_of_atoms": 0.9, "formation_energy_eV_per_atom": -2.416, "structure_is_by_analogy": true}, {"formula": "LaCl", "space_group": "P6_3/mmc", "share_of_atoms": 0.1, "formation_energy_eV_per_atom": -1.954, "structure_is_by_analogy": true}], "energy_above_that_mixture_meV_per_atom": 109}, "notes_on_the_results": {"notes": ["With a gap as narrow as this crystal's, r²SCAN+rVV10 can put the wrong valley lowest, as it does in Ge.", "Through its 6 Cl, La1 shares edges with 6 La. Through its 5 Cl, La2 shares edges with 2 La, and corners with 6 La (La–Cl–La 81 to 174°). That count leaves out Co.", "The formation energy is relative to double hcp La, ferromagnetic fcc Co (lower in r²SCAN+rVV10 than its usual form) and Cl₂ molecules.", "The relaxed crystal is itself among the listed phases, one from Alexandria.", "No lower state came from starting with parallel or opposed spins.", "The band gap is indirect, from the zone-boundary point k = (0.5, 0, 0.5) to a point near k = (0.11, 0.28, 0). The least direct gap lies at a point near k = (0.3, −0.01, 0.16). Here k is in the reciprocal axes of the conventional cell.", "In r²SCAN+rVV10, a gap as narrow as this crystal's is often half the real one, or less."], "on_the_method": {"known_error": "On compounds with a large volume per atom in our tests, it missed measured formation enthalpies by 0.06 eV per atom and volumes by 1.7% on average. Its competing phases and elements may have used any of our builds. Put on one zero, their energies agreed within 0.13 meV per atom in nine of ten, but about one magnetic run in fifty ended in another state."}}, "run_times": {"relaxation_and_ground_state": ["The learned potential PET-OMat, first guess at the structure, which DFT may not use (20 atoms): 11 s on 4 vCPUs (AMD EPYC).", "r²SCAN+rVV10 single point, 11 runs: from 10 s (20 atoms, 3×3×3 k-mesh, spin-polarised, light settings) to 70 s (40 atoms, 16 k-points, spin-polarised, light settings) on 16 vCPUs, summing to 5.2 min.", "r²SCAN+rVV10 single point, 2 runs (20 atoms, light settings): 8 s (3×3×3 k-mesh) and 11 s (32 k-points) on 4 vCPUs (AMD EPYC).", "r²SCAN+rVV10 relaxation, 5 runs: from 33 s (20 atoms, 28 k-points, 6 steps) to 3.6 min (40 atoms, 3×3×3 k-mesh, spin-polarised, 9 steps) on 16 vCPUs, summing to 9.2 min.", "r²SCAN+rVV10 single point with band energies, 3 runs (20 atoms, 54 k-points): from 13 s (bands at 41 k-points) to 22 s (bands at 19 k-points) on 16 vCPUs, summing to 50 s.", "Together these used 4.1 vCPU-hours."]}}